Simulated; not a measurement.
{"formula": "RbLiLaBr5", "space_group": "C2/c", "property": "orbital make-up of the electronic states", "method": {"name": "r²SCAN+rVV10, with Löwdin's projections of the states", "program": "our DFT code", "known_error": "In our tests on 61 crystals, our DFT code and VASP agreed within 0.05 eV on a centre and 1 point on a share nine times in ten, but another choice of orbitals often changes a share by 10 to 60% of itself, and typically moves a centre by 0.1 eV, or by 0.3 for an early metal's d and 0.7 for a metal's p."}, "notes": ["Our DFT code projects the states on free atoms' orbitals, made orthogonal by Löwdin's method, and our own script averages over energy, so counts and shares are approximate.", "A shell's centre is the mean energy of the middle 80% of its filled states, over all its element's atoms, and its marks are the means around their 10% and 90% points. Its count includes its share of the bonds, so a formally empty shell has one too.", "Energies are from the valence-band top, and states are counted down to −12 eV, or −17 for Rb 4p, La 5d and Br 4p. A shell may have gaps between its marks, so its centre is a mean and needn't be a level. Weight in a distant band can pull a mark far out, and the centre too.", "The shares of the highest filled and the lowest empty state are means over any states that are degenerate with them. Those within 0.3 eV can differ, since a flatter band nearby can outweigh that state.", "The rest of the states lies in shells that aren't named, such as most elements' outer s, or in no orbital, as between the atoms. Most metals' empty p shells aren't projected on, so their neighbours' counts and shares take in part of that weight.", "The d shell of La is wide enough to take in part of the neighbours' states, so its weight in the filled states can be too high.", "The f shell of La is empty in the free atom, so its count is mixed in from other states, and its weight in the filled states depends much on the projection.", "r²SCAN puts the empty f levels of La too low, so their share of the lowest empty states can be too high.", "These states are calculated without spin–orbit coupling, which would split Br 4p and Rb 4p.", "The remaining notes are on the crystal's structure and ground state.", "The gap of a halide in r²SCAN+rVV10 is typically 25 to 35% too narrow, by our tests."], "values": {"filled_shells": {"Rb 4p": {"electrons_per_atom": 6.0, "centre_eV": -8.77, "lower_mark_eV": -8.8, "upper_mark_eV": -8.7}, "La 5d": {"electrons_per_atom": 1.6, "centre_eV": null, "lower_mark_eV": null, "upper_mark_eV": -0.7}, "La 4f": {"electrons_per_atom": 0.2, "centre_eV": -0.59, "lower_mark_eV": -1.4, "upper_mark_eV": -0.1}, "Br 4p": {"electrons_per_atom": 5.5, "centre_eV": -0.86, "lower_mark_eV": -1.8, "upper_mark_eV": -0.2}}, "shares_within_0.3_eV_of_the_valence_band_top_percent": {"Br 4p": 97, "La 4f": 1, "La 5d": 1, "the rest": 1}, "shares_within_0.3_eV_of_the_conduction_band_bottom_percent": {"La 4f": 96, "La 5d": 2, "Br 4p": 1, "the rest": 1}, "shares_of_the_highest_filled_state_percent": {"Br 4p": 98, "La 4f": 1, "the rest": 1}, "shares_of_the_lowest_empty_state_percent": {"La 4f": 98, "the rest": 2}}, "structure": {"cell": {"a": 9.221, "b": 12.817, "c": 10.484, "beta": 110.55}, "sites": [["Rb", "4e", 0, 0.3652, 0.25], ["Li", "4e", 0, 0.6869, 0.25], ["La", "4a", 0, 0, 0], ["Br", "4e", 0, 0.1019, 0.25], ["Br", "8f", 0.1245, 0.2012, 0.6221], ["Br", "8f", 0.1814, 0.4258, 0.9451]], "relaxed_in": "r²SCAN+rVV10", "starting_structure": "a calculated one from the Alexandria database"}, "ground_state": {"method": "r²SCAN+rVV10", "program": "our DFT code", "energy_above_hull_meV_per_atom": 83, "magnetic_order": "none"}, "notes_on_the_results": {"notes": ["Part of La 5d lies far down, among the s bands, which pull its lower mark down to −12.7 eV, and can pull its centre too, which comes out at −2.57 eV, so neither is given as a value.", "The highest energy at which Rb 4p holds most of the states is −8.73 eV, and the next band begins 6.20 eV above that."]}, "run_times": {"this_property": ["Our DFT code, r²SCAN+rVV10 single point with density of states (16 atoms, 48 k-points, 384-point k-mesh for the density of states): 62 s on 16 vCPUs (Intel Xeon)."]}}